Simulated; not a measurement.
{"formula": "Mo3Ga", "space_group": "Pm-3n", "property": "an error bar on a formation energy", "method": {"name": "BEEF-vdW's ensemble, starting from the crystal as relaxed in r²SCAN", "program": "VASP 6.6.1", "settings": {"compare": "elements"}, "run_in": "BEEF-vdW", "as_run": ["Energies in BEEF-vdW, by VASP. Each spread is one standard deviation over its ensemble of functionals, with the structures and densities held.", "The crystal was relaxed again in BEEF-vdW, without spin, as its ground state had no moments, and its volume grew by 2.2%."], "by_quantity": ["formation energy: BEEF-vdW, with its ensemble's spread"], "in_general": "The crystal, its elements and competing phases are relaxed in BEEF-vdW, which has an ensemble of variants (Wellendorff et al., 2012). All variants are GGAs with the same dispersion, so their spread misses shared errors. Of our 124 nonmagnetic compounds, 65% had a measured enthalpy within one spread. BEEF-vdW's formation enthalpies averaged 0.18 eV per atom too shallow for insulators, 0.12 for carbides, nitrides and borides, and about right for intermetallics. VASP gives the energies, their parts, forces and stresses, and ASE makes the ensemble's members from the parts. Our own scripts step the structures to their minima, take differences between phases, and work out the members' spread and shares."}, "notes": ["Energies in BEEF-vdW, by VASP. Each spread is one standard deviation over its ensemble of functionals, with the structures and densities held.", "It wasn't set against any competing phase."], "values": {"formation_energy_in_BEEF-vdW_in_eV_per_atom": -0.145, "spread_of_the_formation_energy_over_BEEF-vdW's_ensemble_in_eV_per_atom": 0.072}, "structure": {"cell": {"a": 4.939}, "sites": [["Mo", "6c", 0.25, 0, 0.5], ["Ga", "2a", 0, 0, 0]], "relaxed_in": "r²SCAN", "starting_structure": "a measured one from the Crystallography Open Database"}, "notes_on_the_results": {"notes": ["The crystal was relaxed again in BEEF-vdW, without spin, as its ground state had no moments, and its volume grew by 2.2%.", "Formation energy: −0.145 eV per atom, with a spread of 0.072, from bcc Mo (space group Im-3m) and α-Ga (space group Cmce)."], "on_the_method": {"uncertainty_of_the_calculation": {"formation energy": "0.07 eV per atom"}}}, "run_times": {"this_calculation": ["VASP, BEEF-vdW single point, 2 runs (8 atoms): 22 s (54 k-points, light settings) and 33 s (500 k-points) on 16 vCPUs (AMD EPYC).", "The learned potential PET-OMat, finite-difference Hessian to precondition DFT's relaxation (8 atoms): 8 s on 4 vCPUs (AMD EPYC).", "VASP, BEEF-vdW relaxation (8 atoms, 256 k-points, 3 steps): 93 s on 16 vCPUs (AMD EPYC).", "VASP, BEEF-vdW single point with its error ensemble, 3 runs: from 14 s (1 atom, 19×19×19 k-mesh) to 2.6 min (4 atoms, 1,440 k-points) on 16 vCPUs, summing to 3.8 min.", "Together these used 1.7 vCPU-hours."]}}